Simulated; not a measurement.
{"formula": "PbMoO4", "space_group": "I4_1/a", "property": "the optical frequencies, with the atoms that move in each", "method": {"name": "lattice dynamics at Γ, starting from the crystal as relaxed in r²SCANh", "program": "our DFT code", "run_in": "r²SCANh", "as_run": ["Our DFT code calculated the vibrations at Γ by perturbation theory in r²SCANh, for the relaxed crystal. The force constants come from a coarser k-mesh than usual, and are corrected by the change that r²SCAN shows between the two."], "in_general": "The harmonic frequencies at the zone centre of the primitive cell are calculated in the ground state's own method and magnetic order, for a metal or an insulator. They leave out the longitudinal shift, anharmonicity and the rest of the zone, so they can't show that a crystal is stable. Against 15 or more crystals' measurements, r²SCAN's and HSE06's highest frequency was typically 2 or 3% off, more if soft. Our DFT code gives the force constants, or VASP the forces on displaced atoms, from which our own scripts take them. The scripts impose the crystal's symmetry and the acoustic sum rule, and find the modes."}, "notes": ["Our DFT code calculated the vibrations at Γ by perturbation theory in r²SCANh, for the relaxed crystal. The force constants come from a coarser k-mesh than usual, and are corrected by the change that r²SCAN shows between the two."], "structure": {"origin_choice": 2, "cell": {"a": 5.447, "c": 12.047}, "sites": [["Pb", "4a", 0, 0.25, 0.125], ["Mo", "4b", 0, 0.25, 0.625], ["O", "16f", 0.1376, 0.017, 0.706]], "relaxed_in": "r²SCANh", "starting_structure": "a measured one from the Crystallography Open Database"}, "values": {"lowest_optical_vibration_at_Γ_in_cm⁻¹": 59, "highest_vibration_at_Γ_without_the_longitudinal_shift_in_cm⁻¹": 906}, "notes_on_the_results": {"notes": ["Optical vibrations at Γ in cm⁻¹, each with the element that has the largest share of its kinetic energy: 59 (×2, 96% Pb), 65 (43% Pb), 70 (85% Pb), 78 (62% Mo), 79 (×2, 36% O), 109 (×2, 48% O), 111 (×2, 90% O), 178 (100% O), 197 (×2, 81% O), 220 (100% O), 263 (85% O), 304 (×2, 81% O), 320 (100% O), 321 (100% O), 361 (97% O), 365 (×2, 92% O), 376 (95% O), 395 (100% O), 769 (×2, 76% O), 776 (81% O), 778 (×2, 76% O), 794 (74% O), 906 (100% O), 906 (100% O). In a polar crystal these are the transverse frequencies.", "Each element's frequency in cm⁻¹, if one of its atoms moved in every primitive cell, all in step, with the other atoms held, as a root mean square over sites and directions: Pb 67, Mo 400 and O 486. The root mean square of all the frequencies at Γ, with the three acoustic ones as zero, is 430 cm⁻¹."]}, "run_times": {"this_calculation": ["Our DFT code, r²SCANh DFPT Γ-point phonons with their ground state (12 atoms, 3×3×3 k-mesh): 13 min on 16 vCPUs (Intel Xeon).", "Our DFT code, r²SCAN DFPT Γ-point phonons with their ground state, 2 runs (12 atoms): 41 s (3×3×3 k-mesh) and 88 s (75 k-points) on 16 vCPUs (Intel Xeon).", "Together these used 3.9 vCPU-hours."]}}